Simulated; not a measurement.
{"formula": "MnNiSb2", "space_group": "P-3m1", "property": "magnetic moments under pressure", "method": {"name": "r²SCAN, from cells of slightly less and more volume with the shape and atoms relaxed, at 0 K", "program": "dft", "known_error": "In our tests of r²SCAN on three strongly magnetic metals, the net moment's fall with pressure was within 12% of the measured one in two of them, but three times too small in YFe₂, and in 29 crystals whose d ln m/d ln V was 1 or more, another meta-GGA found no magnetic order in half, and typically differed by a factor of two in the rest."}, "notes": ["The values leave out spin–orbit coupling.", "The remaining notes are on the crystal's structure and ground state.", "r²SCAN can give a metal moments that are too large, or that the real one lacks, and can choose the wrong order."], "values": {"log_moment_slope_with_log_volume": 0.84, "hydrostatic_bulk_modulus_GPa": 77.9}, "structure": {"cell": {"a": 4.053, "c": 5.421}, "sites": [["Mn", "1a", 0, 0, 0], ["Ni", "1b", 0, 0, 0.5], ["Sb", "2d", "1/3", "2/3", 0.2776]], "relaxed_in": "r²SCAN", "starting_structure": "a calculated one from the Materials Project"}, "ground_state": {"method": "r²SCAN", "program": "dft", "energy_above_hull_meV_per_atom": 74, "magnetic_order": "antiferromagnetic"}, "notes_on_the_results": {"notes": ["With 2% less and more volume (steps of 0.02 in ln V), and the shape and atoms relaxed, in the same magnetic order, the pressure changes by +1.61 and −1.51 GPa, which is a bulk modulus of 77.9 GPa. Each 1% of volume changes a by 0.37% and c by 0.26%.", "The integral of the spin density's size, which is 1.11 μB per atom, changes by −1.74% when squeezed and by +1.61% when stretched, so d ln m/d ln V is 0.84."]}, "run_times": {"this_property": ["r²SCAN relaxation in a fixed cell, 7 runs (8 atoms, 576 k-points, spin-polarised): from 12 s to 29 s (both of those: 3 steps) on 16 vCPUs, summing to 2.2 min."]}}